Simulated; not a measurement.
{"formula": "Na7BiO6", "space_group": "C2/m", "property": "refractive index and optical absorption", "method": {"name": "r²SCAN by independent particles, moved to HSE06's gap, without excitons, local fields, phonons or spin–orbit coupling", "program": "dft", "known_error": "In our tests on 54 crystals with direct gaps over 1.2 eV, it missed the refractive index measured below the gap by 3% on average, while Abbe numbers were about a quarter too high, and absorption near the edge was often only half the measured."}, "notes": ["If p, d or f levels of Bi form a band edge, spin–orbit coupling mixes them, which can brighten a weak or forbidden transition, though not one that parity forbids, and can shrink the spread between polarisations.", "The onsets share the error of HSE06's gap. In our tests on 150 semiconductors to which it gave 1 to 4 eV, HSE06 missed the measured gap by 0.3 eV on average, and was up to about 1 eV too narrow in ionic ones.", "The remaining notes are on the crystal's structure and ground state.", "The gap in r²SCAN is typically 20 to 30% too narrow, by our tests."], "structure": {"cell": {"a": 11.328, "b": 6.496, "c": 6.102, "beta": 120.94}, "sites": [["Na", "2a", 0, 0, 0], ["Na", "4i", 0.2344, 0, 0.9682], ["Na", "8j", 0.134, 0.2563, 0.5334], ["Bi", "2b", 0, 0.5, 0], ["O", "4i", 0.2986, 0, 0.6517], ["O", "8j", 0.0731, 0.2679, 0.8478]], "relaxed_in": "r²SCAN", "starting_structure": "a guess, made by putting other elements into another crystal's structure, and relaxing or resizing it with learned potentials"}, "values": {"refractive_index_at_long_wavelengths": 1.78, "electronic_permittivity": 3.16, "refractive_index_at_589_nm": 1.85, "refractive_index_at_589_nm_by_polarisation": {"at 14° from a": 1.84, "along b": 1.85, "at 45° from c": 1.86}, "birefringence_at_long_wavelengths": 0.019, "birefringence_at_589_nm": 0.026, "abbe_number": 12, "onset_of_direct_absorption_at_1_per_μm_eV": 3.14, "onset_above_band_gap_eV": 0.39, "onset_of_direct_absorption_at_10_per_μm_eV": 3.51, "direct_absorption_at_589_nm_per_μm": 0, "efficiency_of_an_ideal_solar_cell_0.5_μm_thick_by_direct_absorption_percent": 3.0}, "ground_state": {"method": "r²SCAN", "program": "dft", "energy_above_hull_meV_per_atom": 15, "magnetic_order": "none"}, "notes_on_the_results": {"notes": ["Every transition is moved up by 0.97 eV, which makes the least direct gap 2.77 eV, as in HSE06. That is also its band gap, to within 0.02 eV.", "The transition across r²SCAN's least direct gap, at Γ, is forbidden or nearly so: its Kane energy 2|p|²/m is under 0.01 eV. The first transition at that point whose mean Kane energy is 1 eV or more lies 0.38 eV higher.", "Direct absorption that is under 1 per μm, but can still matter in a thick piece, begins at the least direct gap of 2.77 eV.", "Some polarisation reaches 1 per μm at 3.13 eV, and at 3.28 eV all of them do, a spread of 0.15 eV. The first polarisation lies at 58° from a and the last at 28° from c, 89° apart.", "Up to 10 eV, the mean ε₂, smoothed by 0.1 eV, has peaks of 2.6 at 4.4 eV, 6.5 at 7.0 eV and 3.3 at 9.1 eV.", "Sunlight (AM1.5G) offers 3.5 mA/cm² above the band gap of 2.76 eV, of which a film 500 nm thick on a mirror, with no reflection at its front, absorbs 1.3. With only the radiative loss of a perfect absorber with that gap, a film's efficiency would be 3.0%.", "The remaining notes are on the crystal's structure and ground state.", "The crystal's relaxation began in space group P1 with 14 atoms in the primitive cell, and ended within 0.03 Å of the higher symmetry of space group C2/m."]}, "run_times": {"this_property": ["HSE06 single point with band energies (14 atoms, 60 k-points, bands at 6 k-points): 30 s on 16 vCPUs (Intel Xeon).", "r²SCAN single point with independent-particle optics, 2 runs (14 atoms, 5×5×5 k-mesh): 13 s (1 k-point for the optics, 21 empty bands) and 1.9 min (42 empty bands, k·p interpolation between the k-points) on 16 vCPUs (Intel Xeon).", "Together these used 42 vCPU-minutes."]}}